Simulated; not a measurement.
{"formula": "C10H13NO", "space_group": "P2_1", "property": "orbital make-up of the electronic states", "method": {"name": "r²SCAN+rVV10, with Löwdin's projections of the states", "program": "our DFT code", "known_error": "In our tests on 61 crystals, our DFT code and VASP agreed within 0.05 eV on a centre and 1 point on a share nine times in ten, but another choice of orbitals often changes a share by 10 to 60% of itself, and typically moves a centre by 0.1 eV, or by 0.3 for an early metal's d and 0.7 for a metal's p."}, "notes": ["Our DFT code projects the states on free atoms' orbitals, made orthogonal by Löwdin's method, and our own script averages over energy, so counts and shares are approximate.", "A shell's centre is the mean energy of the middle 80% of its filled states, over all its element's atoms, and its marks are the means around their 10% and 90% points. Its count includes its share of the bonds, so a formally empty shell has one too.", "Energies are from the valence-band top, and states are counted down to −12 eV. A shell may have gaps between its marks, so its centre is a mean and needn't be a level. Weight in a distant band can pull a mark far out, and the centre too.", "The shares of the highest filled and the lowest empty state are means over any states that are degenerate with them. Those within 0.3 eV can differ, since a flatter band nearby can outweigh that state.", "The rest of the states lies in shells that aren't named, such as most elements' outer s, or in no orbital, as between the atoms.", "The remaining notes are on the crystal's structure and ground state.", "In a crystal of molecules, the gap in r²SCAN+rVV10 was typically 35 to 45% narrower than by G₀W₀ in our tests."], "caution": "Some of these results are doubtful; see the notes after them.", "values": {"filled_shells": {"C 2p": {"electrons_per_atom": 2.9, "centre_eV": -4.07, "lower_mark_eV": -8.6, "upper_mark_eV": -0.7}, "H 1s": {"electrons_per_atom": 0.7, "centre_eV": -4.94, "lower_mark_eV": -10.2, "upper_mark_eV": -2.3}, "O 2p": {"electrons_per_atom": 4.7, "centre_eV": -2.24, "lower_mark_eV": -6.0, "upper_mark_eV": -0.1}, "N 2p": {"electrons_per_atom": 3.8, "centre_eV": -4.71, "lower_mark_eV": -9.4, "upper_mark_eV": -0.1}}, "shares_within_0.3_eV_of_the_valence_band_top_percent": {"C 2p": 41, "O 2p": 34, "N 2p": 21, "H 1s": 1, "the rest": 2}, "shares_within_0.3_eV_of_the_conduction_band_bottom_percent": {"C 2p": 79, "O 2p": 8, "N 2p": 7, "H 1s": 1, "the rest": 5}, "shares_of_the_highest_filled_state_percent": {"C 2p": 85, "O 2p": 12, "N 2p": 2, "H 1s": 1, "the rest": 1}, "shares_of_the_lowest_empty_state_percent": {"C 2p": 80, "N 2p": 7, "O 2p": 6, "H 1s": 2, "the rest": 5}}, "structure": {"cell": {"a": 4.968, "b": 9.931, "c": 9.386, "beta": 105.72}, "sites": [["C", "2a", 0.0309, 0, 0.0855], ["C", "2a", 0.1196, 0.9005, 0.1919], ["C", "2a", 0.1345, 0.0036, 0.9621], ["C", "2a", 0.185, 0.4327, 0.4412], ["C", "2a", 0.2893, 0.6177, 0.6338], ["C", "2a", 0.3168, 0.8053, 0.1763], ["C", "2a", 0.3294, 0.9085, 0.9454], ["C", "2a", 0.3438, 0.5632, 0.4925], ["C", "2a", 0.4221, 0.8104, 0.0526], ["C", "2a", 0.4307, 0.7014, 0.2914], ["H", "2a", 0.0402, 0.9506, 0.5846], ["H", "2a", 0.0402, 0.8989, 0.2887], ["H", "2a", 0.0665, 0.0808, 0.8788], ["H", "2a", 0.0665, 0.6384, 0.6169], ["H", "2a", 0.1185, 0.5752, 0.9013], ["H", "2a", 0.0591, 0.6906, 0.3453], ["H", "2a", 0.2413, 0.3556, 0.5269], ["H", "2a", 0.2312, 0.3943, 0.3413], ["H", "2a", 0.3561, 0.5445, 0.7231], ["H", "2a", 0.4047, 0.711, 0.6681], ["H", "2a", 0.4109, 0.9133, 0.8494], ["H", "2a", 0.4225, 0.2372, 0.9573], ["H", "2a", 0.4323, 0.0462, 0.4897], ["O", "2a", 0.3308, 0.1546, 0.6923], ["N", "2a", 0.2652, 0.6646, 0.3762]], "relaxed_in": "r²SCAN+rVV10", "starting_structure": "a measured one from the Crystallography Open Database"}, "ground_state": {"method": "r²SCAN+rVV10", "program": "our DFT code", "energy_above_hull_meV_per_atom": 112, "magnetic_order": "none"}, "notes_on_the_results": {"notes": ["What a shell has below the lowest energy that is counted, as in the 2s bands of N, O and F, is left out, so its count can be short. That limit may run through a band here, so the marks and centres of H 1s may depend on it.", "The remaining notes are on the crystal's structure and ground state.", "Its volume ends 6% smaller than in the measured structure from which it began. The calculation leaves out thermal and zero-point expansion."]}, "run_times": {"this_property": ["Our DFT code, r²SCAN+rVV10 single point with density of states (50 atoms, 54 k-points, 432-point k-mesh for the density of states): 3.1 min on 16 vCPUs (Intel Xeon)."]}}